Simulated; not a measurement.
{"formula": "TiTe2", "space_group": "P-3m1", "property": "a calculation that gave no result", "of": "the paramagnet's gap, local moment and mass enhancement, from its frontier d bands alone", "method": {"name": "DMFT on the frontier bands, starting from the crystal as relaxed in r²SCAN+rVV10", "program": "Quantum ESPRESSO 7.5", "settings": {"bands": "r2scan", "kelvin": 600}, "in_general": "Dynamical mean-field theory, by quantum Monte Carlo without magnetic order, on only the r²SCAN d bands at the Fermi level, which must stand apart. U and J come from the constrained RPA, raised by 15% (PBEsol's by 30%) where only some d orbitals count. Only density–density terms are kept. Correlations between atoms, spin–orbit coupling and other bands, which may narrow a gap, are left out. Quantum ESPRESSO gives the bands, our DFT code U and J, w2dynamics the impurity's solution, and TRIQS the lattice sums. Our own scripts choose the bands, run the loop, fit the self-energy, and derive gaps, masses and γ."}, "notes": ["Its times may leave out other runs that it had begun."], "structure": {"cell": {"a": 3.78, "c": 6.622}, "sites": [["Ti", "1a", 0, 0, 0], ["Te", "2d", "1/3", "2/3", 0.2565]], "relaxed_in": "r²SCAN+rVV10", "starting_structure": "a measured one from the Crystallography Open Database"}, "notes_on_the_results": {"notes": ["In r²SCAN without spin, other bands cross Ti's d bands or pass the Fermi level beside them, and this tool doesn't disentangle bands, so neither some of the d orbitals nor all five can be treated alone. Its states at the Fermi level are mostly of three d orbitals. Bands from beneath, with little of Ti's d character, cross or mix with their bands in 2% of the zone, about 0.4 eV above the Fermi level, and reach 0.4 eV above it. Bands from above, with little of Ti's d character, cross or mix with their bands in 98% of the zone, about 1.0 eV below the Fermi level."]}, "run_times": {"this_calculation": ["Quantum ESPRESSO, r²SCAN ground state and orbital-projected bands (3 atoms): 84 s on 16 vCPUs (AMD EPYC)."]}}